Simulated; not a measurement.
{"formula": "SrAg2Zn2", "space_group": "P4/nmm", "property": "Bader charges", "method": {"name": "r²SCAN, with Bader's analysis of the density", "program": "our DFT code", "known_error": "In our tests on over 100 crystals, our DFT code's and VASP's mean charges of an element differed by 0.01 e in the median, and by about 0.3 e at most, in perchlorates, where our DFT code's match a calculation with all the electrons."}, "notes": ["Sites are numbered by element in the order of the structure's list, and are given only where an element's atoms differ by 0.05 e or more.", "A Bader charge is not an oxidation state: in a salt it's usually smaller, and in an alloy it also counts how the atoms share the space.", "Our own script averages the atoms' charges, and gives any maximum of the density on a bond between two like atoms of a non-metal or metalloid to those atoms.", "Electrons between the atoms, as in an electride, count as an atom's unless the density has a maximum there."], "structure": {"origin_choice": 2, "cell": {"a": 4.597, "c": 10.273}, "sites": [["Sr", "2c", 0.25, 0.25, 0.2498], ["Ag", "2a", 0.75, 0.25, 0], ["Ag", "2c", 0.25, 0.25, 0.6249], ["Zn", "2b", 0.75, 0.25, 0.5], ["Zn", "2c", 0.25, 0.25, 0.8763]], "relaxed_in": "r²SCAN", "starting_structure": "a calculated one from the Alexandria database"}, "values": {"mean_charges_e": {"Sr": 1.42, "Ag": -0.67, "Zn": -0.04}, "charges_of_unlike_sites_e": {"Ag1": -0.56, "Ag2": -0.77}, "mean_basin_volumes_Å3": {"Sr": 20.0, "Ag": 25.3, "Zn": 19.0}}, "ground_state": {"method": "r²SCAN", "program": "our DFT code", "energy_above_hull_meV_per_atom": 41, "magnetic_order": "none"}, "run_times": {"this_property": ["Our DFT code, r²SCAN single point with Bader charges (10 atoms, 384 k-points): 49 s on 4 vCPUs (Intel Xeon)."]}}